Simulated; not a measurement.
{"material": "Ni3B", "space_group": "Pnma (62)", "method": "Plane-wave PAW DFT in our DFT code, on a perfect, fully ordered crystal, which may really be disordered, or stable only at another pressure or temperature. The main method, r²SCAN, relaxed it at 0 K within its space group, and searched its primitive cell for a lower electronic or magnetic state. Its Fermi surface is in r²SCAN, PBEsol, LAK (the meta-GGA of Lebeda, Aschebrock and Kümmel) and HSE06, all from that structure and any moments, with no further search. Spin–orbit coupling is left out unless it's named. The interpolated bands were cut into sheets at a row of energies, for a thermal mean at 295 K, and Chambers's formula was summed over the electrons' semiclassical orbits on them, without magnetic breakdown. Except in any section on phonons, the scattering isn't calculated. Every state is assumed to have either the same mean free path λ or the same relaxation time, whose size then cancels from the weak-field Hall coefficient. In r²SCAN, PBEsol, LAK and HSE06 the sheets are the program's coarser ones, since the run with the usual ones failed. The Hall tensors for assumed scattering in r²SCAN, PBEsol, LAK and HSE06, at 295 K, and any bands' parts of them, come instead from further runs, in which our own code summed the weak-field limit of Chambers's formula over the sheets' triangles, with no orbits. Those sheets were cut at the usual accuracy, though in PBEsol, LAK and HSE06 without the program's optional refinement.", "definitions": "The Hall tensor R is that of E = (R B) × J, and is negative for electrons. Its mean is a third of its trace. The Hall density is 1/|eR|, from that mean, and counts the carriers only for a single round pocket. ρλ is the resistivity times an equal path, and its mean is that of the mean conductivity. The Hall mobility is the size of the mean R over the mean resistivity, so in an anisotropic metal it mixes directions. It's left out where the anisotropy is extreme, or puts it above the mobility for every choice of axes. The ballistic conductance is per area of the named plane. x lies along a, y in the plane of a and b, and z at right angles to both.", "tests": "Our tests, as shares of a Hall tensor's largest component (or of 0.5e-10 m³/C, if that is more), for assumed scattering: in the main method, finer meshes and sheets moved about 4,000 metals' tensors at 0 K by a median 0.3%, about one in 100 by over 10%, and the worst by 56%. Our own sum over the triangles stands in for the orbits where the usual sheets failed, where ρλ differs over tenfold between directions, or where the tensors at 0 and 295 K lie very far apart. In PBEsol, VASP with BoltzTraP2 repeated 131 cells of up to 8 atoms within a median 2.5% for equal paths and 5% for equal times, though a tenth were over about 20% off, and the worst 73%. The finer settings moved the mean transverse magnetoresistance at 100 T nm by a median 0.3% of itself and up to 20%, where it's over 0.001%. HSE06's k-mesh is twice as coarse as the others', and neither it nor the phonons' meshes were tested.", "lab_check": "Our Hall coefficients missed their lab check, which was fixed beforehand for equal paths. In 15 nonmagnetic compounds at room temperature, two of them silicides and none an aluminide, the main method's differed from the measured ones by a median 59%, with one sign wrong, and 5 of 14 elements' signs were wrong too. For equal times the compounds' differed by 57%, with no sign wrong. With the phonons' own scattering they differed by 39%, with no sign wrong, in the 14 that gave a value. Most of the measurements are of films or were read off figures, and three doubtful ones were left out. Other studies of three of our worst misses, which we looked for only afterwards, differ from those used by up to tenfold and lie nearer to ours, so these figures may overstate our errors up to twofold.", "series": ["The B–Ni system: Hall coefficients"], "doubts": ["Some of these results are doubtful; see the notes after them."], "with_the_phonons'_scattering": "Its phonons weren't calculated, so its stability is unchecked too.", "Hall_coefficient_at_295_K_for_assumed_scattering_1e-10_m3_C": {"r²SCAN": {"equal_mean_free_paths": {"field along a": 0.195, "field along b": 0.006, "field along c": -2.21, "mean": -0.67}, "equal_relaxation_times": {"field along a": 0.181, "field along b": -0.421, "field along c": -2.0, "mean": -0.746}}, "PBEsol": {"equal_mean_free_paths": {"field along a": 0.196, "field along b": 0.031, "field along c": -2.32, "mean": -0.696}, "equal_relaxation_times": {"field along a": 0.169, "field along b": -0.402, "field along c": -1.99, "mean": -0.741}}, "LAK": {"equal_mean_free_paths": {"field along a": 0.202, "field along b": -0.069, "field along c": -2.31, "mean": -0.725}, "equal_relaxation_times": {"field along a": 0.223, "field along b": -0.426, "field along c": -2.06, "mean": -0.754}}, "HSE06": {"equal_mean_free_paths": {"field along a": 0.172, "field along b": -0.472, "field along c": -2.22, "mean": -0.839}, "equal_relaxation_times": {"field along a": 0.076, "field along b": -0.426, "field along c": -2.05, "mean": -0.8}}}, "its_mean_for_equal_paths": {"sign": "All 4 methods with a value have it negative, though they share that assumption.", "range_across_methods_1e-10_m3_C": 0.169, "as_percent_of_their_mean_size": 23.0}, "from_that_mean": {"r²SCAN": {"sign": "as of electrons", "Hall_density_1e22_per_cm3": 9.31, "Hall_density_per_atom": 0.851, "Hall_mobility_for_each_nm_of_path_cm2_V_s": 0.637}, "PBEsol": {"sign": "as of electrons", "Hall_density_1e22_per_cm3": 8.97, "Hall_density_per_atom": 0.82, "Hall_mobility_for_each_nm_of_path_cm2_V_s": 0.661}, "LAK": {"sign": "as of electrons", "Hall_density_1e22_per_cm3": 8.61, "Hall_density_per_atom": 0.787, "Hall_mobility_for_each_nm_of_path_cm2_V_s": 0.685}, "HSE06": {"sign": "as of electrons", "Hall_density_1e22_per_cm3": 7.44, "Hall_density_per_atom": 0.681, "Hall_mobility_for_each_nm_of_path_cm2_V_s": 0.798}}, "by_band_in_r²SCAN_for_equal_paths": {"about": "The bands near the Fermi level, upwards in energy, but for those with next to no part. Two that a screw axis sticks together on a face of the zone count as one.", "bands": [{"percent_of_the_conductivity": 42.5, "part_of_the_mean_Hall_coefficient_1e-10_m3_C": 1.37}, {"percent_of_the_conductivity": 57.5, "part_of_the_mean_Hall_coefficient_1e-10_m3_C": -2.04}]}, "magnetoresistance": {"about": "The rise of the resistivity in a field, in % and to no finer than 0.001, for equal paths. It depends only on the field times the path. A mean is over fields and currents along x, y and z. These values have no lab check.", "transverse_mean": {"r²SCAN": {"100 T nm": 2.0, "1000 T nm": 41.0}, "PBEsol": {"100 T nm": 2.0, "1000 T nm": 41.0}, "LAK": {"100 T nm": 2.0, "1000 T nm": 40.0}, "HSE06": {"100 T nm": 2.2, "1000 T nm": 43.0}}, "longitudinal_mean": {"r²SCAN": {"100 T nm": 1.1, "1000 T nm": 21.0}, "PBEsol": {"100 T nm": 1.1, "1000 T nm": 22.0}, "LAK": {"100 T nm": 1.1, "1000 T nm": 21.0}, "HSE06": {"100 T nm": 1.2, "1000 T nm": 21.0}}, "in_r²SCAN_at_100_T_nm": {"field along x": {"current along x": 1.7, "current along y": 2.4, "current along z": 1.1}, "field along y": {"current along x": 2.7, "current along y": 0.8, "current along z": 1.1}, "field along z": {"current along x": 3.3, "current along y": 1.6, "current along z": 0.84}}}, "Fermi_surface": {"r²SCAN": {"rho_lambda_1e-16_ohm_m2": {"along a": 15.9, "along b": 8.48, "along c": 9.61, "mean": 10.5}, "mean_speed_1e5_m_s": 2.75, "ballistic_conductance_1e15_S_m2": {"(001)": 0.732, "(100)": 0.545, "(010)": 0.813, "(110)": 0.668, "(101)": 0.683, "(011)": 0.778, "(111)": 0.711}}, "PBEsol": {"rho_lambda_1e-16_ohm_m2": {"along a": 16.1, "along b": 8.46, "along c": 9.58, "mean": 10.5}, "mean_speed_1e5_m_s": 2.63, "ballistic_conductance_1e15_S_m2": {"(001)": 0.732, "(100)": 0.54, "(010)": 0.816, "(110)": 0.666, "(101)": 0.682, "(011)": 0.779, "(111)": 0.711}}, "LAK": {"rho_lambda_1e-16_ohm_m2": {"along a": 16.0, "along b": 8.54, "along c": 9.63, "mean": 10.6}, "mean_speed_1e5_m_s": 2.73, "ballistic_conductance_1e15_S_m2": {"(001)": 0.73, "(100)": 0.542, "(010)": 0.808, "(110)": 0.664, "(101)": 0.679, "(011)": 0.775, "(111)": 0.708}}, "HSE06": {"rho_lambda_1e-16_ohm_m2": {"along a": 15.4, "along b": 8.66, "along c": 9.54, "mean": 10.5}, "mean_speed_1e5_m_s": 4.34, "ballistic_conductance_1e15_S_m2": {"(001)": 0.741, "(100)": 0.563, "(010)": 0.801, "(110)": 0.671, "(101)": 0.685, "(011)": 0.782, "(111)": 0.71}}}, "at_0_K": {"Hall_coefficient_1e-10_m3_C": {"r²SCAN": {"equal_mean_free_paths": {"field along a": 0.122, "field along b": -0.576, "field along c": -2.65, "mean": -1.04}, "equal_relaxation_times": {"field along a": 0.278, "field along b": -0.646, "field along c": -2.12, "mean": -0.831}}}, "largest_change_of_a_component_with_finer_meshes_and_sheets_in_r²SCAN": {"equal_mean_free_paths": {"1e-10_m3_C": 0.005, "percent_of_the_largest_component": 0.2}, "equal_relaxation_times": {"1e-10_m3_C": 0.006, "percent_of_the_largest_component": 0.3}}}, "copper_calculated_likewise": {"Hall_coefficient_at_295_K_1e-10_m3_C": {"with_the_phonons'_scattering": {"r²SCAN": -0.399, "PBEsol": -0.389, "RPBE": -0.477}, "equal_mean_free_paths": {"r²SCAN": -0.357, "PBEsol": -0.358, "LAK": -0.35, "HSE06": -0.375}, "equal_relaxation_times": {"r²SCAN": -0.452, "PBEsol": -0.453, "LAK": -0.444, "HSE06": -0.472}}, "transverse_magnetoresistance_at_100_T_nm_percent": {"r²SCAN": 0.027, "PBEsol": 0.027, "LAK": 0.027, "HSE06": 0.028}}, "structure_in_r²SCAN": {"conventional_cell": {"lengths_A": [5.142, 6.5583, 4.3385], "angles_deg": [90.0, 90.0, 90.0]}, "primitive_vectors_A": [[5.142, 0.0, 0.0], [0.0, 6.5583, 0.0], [0.0, 0.0, 4.3385]], "fractional_sites": [["Ni", 0.0273, 0.25, 0.1314], ["Ni", 0.4727, 0.75, 0.6314], ["Ni", 0.9727, 0.75, 0.8686], ["Ni", 0.5273, 0.25, 0.3686], ["Ni", 0.1799, 0.0622, 0.6555], ["Ni", 0.3201, 0.9378, 0.1555], ["Ni", 0.8201, 0.5622, 0.3445], ["Ni", 0.6799, 0.4378, 0.8445], ["Ni", 0.8201, 0.9378, 0.3445], ["Ni", 0.6799, 0.0622, 0.8445], ["Ni", 0.1799, 0.4378, 0.6555], ["Ni", 0.3201, 0.5622, 0.1555], ["B", 0.3822, 0.25, 0.9388], ["B", 0.1178, 0.75, 0.4388], ["B", 0.6178, 0.75, 0.0612], ["B", 0.8822, 0.25, 0.5612]]}, "notes_on_the_results": {"doubts": ["In HSE06 the program warned of a possible lower state, with a gap or unpaired spins, though true metals can get that warning too. None was searched for.", "In r²SCAN its bands' parts of the mean Hall coefficient for equal paths nearly cancel, so unequal scattering could change even its sign."]}, "run_times": ["r²SCAN relaxation of the crystal, with a search for lower electronic states, in our DFT code (16 atoms): 338 s on 32 vCPUs (AMD EPYC 9755).", "r²SCAN Fermi sheets at 295 K, with their orbits in a magnetic field, in our DFT code, in which at least one calculation stopped for want of memory: 657 s on 16 vCPUs (Intel Xeon).", "r²SCAN Fermi sheets at 295 K, with their orbits in a magnetic field, in our DFT code (16 atoms): 279 s on 16 vCPUs (Intel Xeon).", "r²SCAN Fermi sheets at 0 K, with their orbits in a magnetic field, in our DFT code, 2 runs (16 atoms): 161 to 248 s each on 16 vCPUs (Intel Xeon).", "PBEsol Fermi sheets at 295 K, with their orbits in a magnetic field, in our DFT code, in which at least one calculation stopped for want of memory: 176 s on 16 vCPUs (AMD EPYC).", "PBEsol Fermi sheets at 295 K, with their orbits in a magnetic field, in our DFT code (16 atoms): 73 s on 16 vCPUs (AMD EPYC).", "LAK Fermi sheets at 295 K, with their orbits in a magnetic field, in our DFT code, in which at least one calculation stopped for want of memory: 220 s on 16 vCPUs (AMD EPYC).", "LAK Fermi sheets at 295 K, with their orbits in a magnetic field, in our DFT code (16 atoms): 63 s on 16 vCPUs (AMD EPYC).", "HSE06 Fermi sheets at 295 K, with their orbits in a magnetic field, in our DFT code, in which at least one calculation stopped for want of memory: 936 s on 16 vCPUs (Intel Xeon).", "HSE06 Fermi sheets at 295 K, with their orbits in a magnetic field, in our DFT code (16 atoms): 103 s on 16 vCPUs (AMD EPYC).", "r²SCAN Fermi sheets at 295 K, for the sum over their triangles, in our DFT code (16 atoms): 873 s on 16 vCPUs (Intel Xeon).", "PBEsol Fermi sheets at 295 K, for the sum over their triangles, in our DFT code (16 atoms): 113 s on 16 vCPUs (Intel Xeon).", "LAK Fermi sheets at 295 K, for the sum over their triangles, in our DFT code (16 atoms): 44 s on 16 vCPUs (AMD EPYC).", "HSE06 Fermi sheets at 295 K, for the sum over their triangles, in our DFT code (16 atoms): 143 s on 16 vCPUs (AMD EPYC)."]}